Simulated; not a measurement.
{"formula": "BaYMn2S5", "space_group": "P4/mmm", "property": "relaxed structure and formation energy", "method": {"name": "r²SCAN", "program": "dft", "known_error": "On magnetic metals in our tests, it missed measured formation enthalpies by 0.08 eV per atom and volumes by 2% on average. Its competing phases and elements may have used any of our builds. Put on one zero, their energies agreed within 0.13 meV per atom in nine of ten, but about one magnetic run in fifty ended in another state."}, "notes": ["A learned potential took the relaxation's first steps, and DFT finished it. No distortion of lower symmetry was looked for, except any that an order of spins or orbitals brings, so the crystal may be unstable against one.", "The hull is built from a list of measured and predicted phases of these elements, in the same method. Most of those were relaxed by a learned potential and then loosely by DFT, which in a few left the potential's cell as it was.", "In our tests the cohesive energies of 22 transition metals missed by 0.4 eV per atom on average, and a compound carries its elements' errors in proportion.", "The states at the Fermi level are averaged over about 0.1 eV.", "A label such as S1 counts that element's sites, in the structure's order.", "Our list of phases has no other structure of this formula, so none was compared.", "Without a U, r²SCAN can turn an insulating sulfide or selenide with moments into a metal, as r²SCAN did GaV₄S₈ in our tests, though most such metals had no gap in HSE06 either.", "r²SCAN can give a metal moments that are too large, or that the real one lacks, and can choose the wrong order."], "values": {"formation_energy_eV_per_atom": -1.685, "energy_above_hull_meV_per_atom": 69, "cohesive_energy_eV_per_atom": 4.73, "band_gap_eV": 0.0, "states_at_fermi_level_per_eV_per_atom": 0.09, "unenhanced_sommerfeld_coefficient_mJ_per_K2_per_mol_of_atoms": 0.22, "density_g_per_cm3": 4.13, "volume_Å3_per_atom": 22.15, "magnetic_order": "antiferromagnetic", "kind_of_order_is_decided_in_this_method": true, "net_moment_μB_per_formula_unit": 0.0, "dimensions_of_bonding": 3, "is_polar": false, "nearest_neighbours_Å": {"Mn–S": 2.35, "Y–S": 2.89, "Ba–S": 3.31}, "neighbours": {"Ba": "12 S (4 at 3.31 and 8 at 3.69 Å) [BaS₁₂ cuboctahedron]", "Y": "8 S at 2.89 Å [YS₈ cube]", "Mn": "5 S (1 at 2.35 and 4 at 2.40 Å) [MnS₅ square pyramid]", "S1": "2 Mn at 2.35 Å (180° apart) and 4 Ba at 3.31 Å", "S2": "2 Mn at 2.40 Å (156° apart), 2 Y at 2.89 Å and 2 Ba at 3.69 Å"}, "shortest_distances_of_other_pairs_Å": {"Y–Mn": 3.97}, "lowest_mixture_of_other_formulas": [{"formula": "BaY2S4", "space_group": "Pnma", "share_of_atoms": 0.389, "formation_energy_eV_per_atom": -2.488, "structure_is_from": "the Materials Project"}, {"formula": "MnS", "space_group": "F-43m", "share_of_atoms": 0.333, "formation_energy_eV_per_atom": -1.12, "structure_is_from": "the Materials Project"}, {"formula": "BaMnS3", "space_group": "Pnma", "share_of_atoms": 0.278, "formation_energy_eV_per_atom": -1.486, "structure_is_from": "OQMD"}], "energy_above_that_mixture_meV_per_atom": 69}, "structure": {"cell": {"a": 4.685, "c": 9.084}, "sites": [["Ba", "1a", 0, 0, 0], ["Y", "1b", 0, 0, 0.5], ["Mn", "2h", 0.5, 0.5, 0.2587], ["S", "1c", 0.5, 0.5, 0], ["S", "4i", 0, 0.5, 0.314]], "relaxed_in": "r²SCAN", "before_relaxation": {"source": "a calculated one from the Open Quantum Materials Database", "space_group": "P4/mmm", "cell": {"a": 4.685, "c": 9.074}, "sites": [["Ba", "1a", 0, 0, 0], ["Y", "1b", 0, 0, 0.5], ["Mn", "2h", 0.5, 0.5, 0.2605], ["S", "1c", 0.5, 0.5, 0], ["S", "4i", 0, 0.5, 0.314]]}}, "notes_on_the_results": {"notes": ["Through its 12 S, Ba shares faces with 4 Ba, 2 Y and 8 Mn, and corners with 4 Ba and 8 Y. Through its 8 S, Y shares faces with 2 Ba, edges with 4 Y and 8 Mn, and corners with 8 Ba. Through its 5 S, Mn shares faces with 4 Ba, edges with 4 Y, and corners with 5 Mn (Mn–S–Mn 156 to 180°).", "The formation energy is relative to bcc Ba, hcp Y (ferromagnetic in r²SCAN, unlike the real metal; the moments lower that metal by about 40 meV per Y atom), antiferromagnetic δ-Mn (lower in r²SCAN than its usual form) and orthorhombic S₈.", "The MnS in the mixture lies 45 meV per atom below its usual form, which is in space group Fm-3m (COD 9008675)."]}, "run_times": {"relaxation_and_ground_state": ["The learned potential PET-OMat, first guess at the structure, which DFT may not use (9 atoms): 8 s on 4 vCPUs (AMD EPYC).", "r²SCAN single point, 7 runs (9 atoms, spin-polarised): from 9 s (75 k-points) to 29 s (432 k-points) on 4 vCPUs (AMD EPYC), summing to 2.0 min.", "r²SCAN single point, 10 runs (18 atoms, spin-polarised, light settings): from 8 s to 16 s (both of those: 147 k-points) on 16 vCPUs (AMD EPYC), summing to 1.8 min.", "r²SCAN relaxation, 3 runs (9 atoms, spin-polarised): from 12 s (192 k-points, 6 steps) to 15 s (432 k-points, 5 steps) on 16 vCPUs (AMD EPYC), summing to 41 s.", "r²SCAN single point with band energies (9 atoms, 432 k-points, bands at 121 k-points, spin-polarised): 15 s on 16 vCPUs (AMD EPYC).", "Together these used 53 vCPU-minutes."]}}